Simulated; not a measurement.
{"formula": "Mg4RhCu", "space_group": "P4/mmm", "property": "orbital make-up of the electronic states", "method": {"name": "r²SCAN, with Löwdin's projections of the states", "program": "our DFT code", "known_error": "In our tests on 61 crystals, our DFT code and VASP agreed within 0.05 eV on a centre and 1 point on a share nine times in ten, but another choice of orbitals often changes a share by 10 to 60% of itself, and typically moves a centre by 0.1 eV, or by 0.3 for an early metal's d and 0.7 for a metal's p."}, "notes": ["Our DFT code projects the states on free atoms' orbitals, made orthogonal by Löwdin's method, and our own script averages over energy, so counts and shares are approximate.", "A shell's centre is the mean energy of the middle 80% of its filled states, over all its element's atoms, and its marks are the means around their 10% and 90% points. Its count includes its share of the bonds, so a formally empty shell has one too.", "Energies are from the Fermi level, and states are counted down to −12 eV. A shell may have gaps between its marks, so its centre is a mean and needn't be a level. Weight in a distant band can pull a mark far out, and the centre too.", "Densities of states are of both spins, and are converged to about 5%, except beside narrow peaks and in dips. Those at the Fermi level are averaged over about 0.1 eV, so beside a steep edge they take in its tail."], "caution": "Some of these results are doubtful; see the notes after them.", "structure": {"cell": {"a": 3.193, "c": 10.076}, "sites": [["Mg", "2g", 0, 0, 0.3506], ["Mg", "2h", 0.5, 0.5, 0.1407], ["Rh", "1a", 0, 0, 0], ["Cu", "1d", 0.5, 0.5, 0.5]], "relaxed_in": "r²SCAN", "starting_structure": "a calculated one from the Alexandria database"}, "values": {"filled_shells": {"Rh 4d": {"electrons_per_atom": 8.9, "centre_eV": -2.1, "lower_mark_eV": -3.4, "upper_mark_eV": -1.1}, "Cu 3d": {"electrons_per_atom": 9.9, "centre_eV": -3.2, "lower_mark_eV": -3.7, "upper_mark_eV": -2.7}}, "states_at_the_fermi_level_per_eV_per_atom": 0.27, "mean_states_per_eV_per_atom_in_ranges_from_the_fermi_level": {"−1.5 to 0 eV": 0.55, "−0.3 to 0 eV": 0.31, "0 to 0.3 eV": 0.24, "0 to 1.5 eV": 0.3}, "shares_at_the_fermi_level_percent": {"Rh 4d": 16, "Cu 3d": 3, "the rest": 81}, "states_at_the_fermi_level_per_eV_per_atom_of_its_element": {"Rh 4d": 0.26, "Cu 3d": 0.044}}, "ground_state": {"method": "r²SCAN", "program": "our DFT code", "energy_above_hull_meV_per_atom": 40, "magnetic_order": "none"}, "notes_on_the_results": {"notes": ["Within 1.5 eV of the Fermi level the density of states, per eV and atom and averaged over about 0.1 eV, is highest (1.06) at the lower end of that range. Within 1.5 eV of the Fermi level it is lowest (0.22) at +0.25 eV.", "The rest of the states lies in shells that aren't named, such as most elements' outer s, or in no orbital, as between the atoms. At the Fermi level it is so large that the named shells are a poor description. Most metals' empty p shells aren't projected on, so their neighbours' counts and shares take in part of that weight.", "The remaining notes are on the crystal's structure and ground state.", "The crystal lies 40 meV per atom above another structure of this formula, one built by analogy with a form of Mg₄PdCu, in space group I422."]}, "run_times": {"this_property": ["Our DFT code, r²SCAN single point with density of states (6 atoms, 484 k-points, 3,087-point k-mesh for the density of states): 27 s on 4 vCPUs (AMD EPYC)."]}}